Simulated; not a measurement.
{"formula": "CsNa2NpO5", "space_group": "Immm", "property": "electric field gradients and quadrupole couplings", "method": {"name": "r²SCAN", "program": "dft", "known_error": "In our tests on 74 crystals, 83 quadrupole couplings of various elements lay typically 10% from the measured ones, and within 25% four times in five, though small ones can be far off."}, "notes": ["The gradients are for atoms at rest. Vzz is the tensor's principal value of largest size. A coupling is the size of eQVzz/h, for the isotope's tabulated quadrupole moment Q (Stone, IAEA, INDC(NDS)-0833, 2021). A site's number counts its element's sites in the structure's order. The gradients are calculated with harder PAW data than usual, which can change the gradients at elements other than Np by about a tenth.", "Spin–orbit coupling is left out, which can move the gradients at and beside Np. In our tests it moved some heavy elements' by next to nothing, and Bi's in Bi₂Se₃ by over half.", "The remaining notes are on the crystal's structure and ground state.", "Where empty 5f levels set the gap, that in r²SCAN can be far narrower than a hybrid functional's, and we haven't tested it against measurement.", "With spin–orbit coupling a gap in r²SCAN is usually too narrow, so it needn't be nearer the real one than the gap without."], "caution": "Some of these results are doubtful; see the notes after them.", "values": {"sites": {"Cs": {"Vzz_1e21_V_per_m2": 14.1, "asymmetry": 0.58, "isotope": "133Cs", "quadrupole_coupling_size_MHz": 1.17, "highest_NQR_line_MHz": 0.242}, "Na": {"Vzz_1e21_V_per_m2": 1.31, "asymmetry": 0.41, "isotope": "23Na", "quadrupole_coupling_size_MHz": 3.28, "highest_NQR_line_MHz": 1.69}, "Np": {"Vzz_1e21_V_per_m2": -50.6, "asymmetry": 0.07, "Vzz_axis": "along a"}, "O1": {"Vzz_1e21_V_per_m2": 3.77, "asymmetry": 0.11, "isotope": "17O", "quadrupole_coupling_size_MHz": 2.34, "highest_NQR_line_MHz": 0.699}, "O2": {"Vzz_1e21_V_per_m2": 3.33, "asymmetry": 0.8, "isotope": "17O", "quadrupole_coupling_size_MHz": 2.06, "highest_NQR_line_MHz": 0.563}}}, "structure": {"cell": {"a": 4.429, "b": 6.319, "c": 10.522}, "sites": [["Cs", "2a", 0, 0, 0], ["Na", "4j", 0.5, 0, 0.2731], ["Np", "2c", 0.5, 0.5, 0], ["O", "2d", 0.5, 0, 0.5], ["O", "8l", 0, 0.2118, 0.3676]], "relaxed_in": "r²SCAN", "starting_structure": "a calculated one from the Alexandria database"}, "ground_state": {"method": "r²SCAN", "program": "dft", "energy_above_hull_meV_per_atom": 30, "magnetic_order": "none"}, "notes_on_the_results": {"notes": ["Where the asymmetry is near 1, Vzz's sign and axis say little."]}, "run_times": {"this_property": ["r²SCAN single point with electric field gradients (9 atoms, 300 k-points, 800 eV cutoff): 57 s on 4 vCPUs (Intel Xeon)."]}}